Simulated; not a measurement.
{"formula": "K2PtSeS", "space_group": "Imm2", "property": "refractive index and optical absorption", "method": {"name": "r²SCAN+rVV10 by independent particles, moved to HSE06's gap, without excitons, local fields, phonons or spin–orbit coupling", "program": "dft", "known_error": "In our tests on 54 crystals with direct gaps over 1.2 eV, it missed the refractive index measured below the gap by 3% on average, while Abbe numbers were about a quarter too high, and absorption near the edge was often only half the measured."}, "notes": ["If p, d or f levels of Pt form a band edge, spin–orbit coupling mixes them, which can brighten a weak or forbidden transition, though not one that parity forbids, and can shrink the spread between polarisations.", "The onsets share the error of HSE06's gap. In our tests on nine compounds of Pd, Pt or Ir without moments, none an oxide, fluoride or chloride, HSE06 missed the measured gap by 0.3 eV on average, either way.", "Coordinates of k are in the reciprocal axes of the conventional cell.", "The remaining notes are on the crystal's structure and ground state.", "The gap in r²SCAN+rVV10 is typically 20 to 30% too narrow, by our tests."], "caution": "Some of these results are doubtful; see the notes after them.", "values": {"refractive_index_at_long_wavelengths": 2.32, "electronic_permittivity": 5.4, "refractive_index_at_589_nm": 2.49, "refractive_index_at_589_nm_by_polarisation": {"along a": 2.87, "along b": 2.05, "along c": 2.48}, "birefringence_at_long_wavelengths": 0.638, "birefringence_at_589_nm": 0.819, "abbe_number": null, "onset_of_direct_absorption_at_1_per_μm_eV": 3.01, "onset_above_band_gap_eV": 0.81, "onset_of_direct_absorption_at_10_per_μm_eV": 3.28, "direct_absorption_at_589_nm_per_μm": 0, "efficiency_of_an_ideal_solar_cell_0.5_μm_thick_by_direct_absorption_percent": 3.8}, "structure": {"cell": {"a": 3.672, "b": 9.467, "c": 7.191}, "sites": [["K", "4d", 0, 0.1956, 0], ["Pt", "2a", 0, 0, 0.4785], ["Se", "2b", 0, 0.5, 0.2096], ["S", "2b", 0, 0.5, 0.7681]], "relaxed_in": "r²SCAN+rVV10", "starting_structure": "a calculated one from the Open Quantum Materials Database"}, "ground_state": {"method": "r²SCAN+rVV10", "program": "dft", "energy_above_hull_meV_per_atom": 6, "magnetic_order": "none"}, "notes_on_the_results": {"notes": ["Every transition is moved up by 0.87 eV, which makes the least direct gap 2.85 eV, as in HSE06. The band gap in HSE06 is 2.21 eV, and without phonons nothing is absorbed between the two.", "The transition across r²SCAN+rVV10's least direct gap, at a point near k = (0.22, 0, 0.5), is forbidden or nearly so: its Kane energy 2|p|²/m is under 0.01 eV. The first transition at that point whose mean Kane energy is 1 eV or more lies 1.31 eV higher.", "Some polarisation reaches 1 per μm at 2.86 eV, and at 3.16 eV all of them do, a spread of 0.30 eV. By axis, it is first reached at 3.04 eV along a, 3.16 eV along b and 2.86 eV along c. In between, the strongest absorption falls back to 1.3 per μm, at 3.00 eV.", "Up to 10 eV, the mean ε₂, smoothed by 0.1 eV, has peaks of 9.6 at 4.2 eV and 7.6 at 6.4 eV.", "The mean index rises by 0.1602 from 656 to 486 nm, for an Abbe number of 9.3, which doesn't count, since with phonons the crystal would absorb some of that light across its indirect gap.", "Sunlight (AM1.5G) offers 10.5 mA/cm² above the band gap of 2.21 eV, of which a film 500 nm thick on a mirror, with no reflection at its front, absorbs 2.2 by direct transitions. With only the radiative loss of a perfect absorber with that gap, a film's efficiency would be 3.8%. With so indirect a gap a real film also absorbs with a phonon's help, as silicon does, and could be far more efficient.", "Spin–orbit coupling, which is left out, narrows the least direct gap by 0.16 eV, and may move the onsets by as much."]}, "run_times": {"this_property": ["HSE06 single point with band energies (5 atoms, 135 k-points, bands at 10 k-points): 22 s on 16 vCPUs (Intel Xeon).", "r²SCAN+rVV10 single point with independent-particle optics (5 atoms, 135 k-points, 58 bands, k·p interpolation between the k-points): 48 s on 4 vCPUs (Intel Xeon).", "r²SCAN+rVV10 single point with independent-particle optics (5 atoms, 135 k-points, 1 k-point for the optics, 15 empty bands): 20 s on 4 vCPUs (Intel Xeon).", "Together these used 10 vCPU-minutes."]}}